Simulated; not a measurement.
{"material": "amorphous SiO₂/largely crystalline HfO₂ with an oxide layer of 50% Mg and 50% U", "family": "dipole layers between amorphous silica and largely crystalline hafnia", "design": {"dopant": "U", "codopant": "Mg", "share": 50}, "added_cations_1e14_per_cm2": {"Mg": 3.63, "U": 3.63}, "method": "Learned potentials made this structure. NEP89 quenched the two films, and PET-MAD relaxed them, and then, with every mass set to 25 u, melted the middle of the stack at 5000 K, held it at 3200 K for 4.5 ps, cooled it to 1400 K in 9 ps and then to 100 K, and relaxed it. r²SCAN at 500 eV (PAW, Γ point, dipole correction) then relaxed it for up to 12 steps, towards 0.12 eV/Å. Atoms tagged 0 stayed where the potentials put them, and those tagged 2 moved as one body. The undoped stacks' and crystalline oxides' values were calculated beforehand in the DFT code, with the same PAW files. A threshold shift is the vacuum step of a blank, which is the same stack with a layer of HfO₂, less this stack's.", "check_against_measurements": "This method missed its check: for six elements, differences between mean shifts were 0.32 V off, where 0.25 was allowed and predicting no change gives 0.44. That supports a large change's direction, and not its size. The other quantities are unchecked. No measured shift was compared for U.", "limits": "There is no silicon channel, gate metal or fixed charge, and the layer was put at the interface by hand. The potentials have no explicit long-range electrostatics. PET-MAD's energies favour large dipoles more than r²SCAN's do, so it probably exaggerates differences between layers. The slab's free faces can set its gap. The melt's height is fixed by an assumed volume for each oxide, which the added thickness mostly repeats.", "note": "This is one small glass. Its step scatters from glass to glass by 0.6 to 1.2 V, depending on the layer, so only the mean of many is a prediction. A state's shares are as the DFT code divides it among the atoms, and another division would give other shares.", "zero_of_the_shifts": "The blank only adds HfO₂ to HfO₂, which should shift nothing, yet its vacuum step lies 0.26 ± 0.05 V from that of the stack with no layer, for an unknown cause. So the zero of these shifts is unsure by about that much, and those from the blank were mostly more negative than the measured ones.", "threshold_shift_of_all_cells_V": {"mean": -0.366, "standard_error": 0.068, "cells": 126, "mean_from_the_stack_with_no_layer": -0.092}, "r2SCAN": {"vacuum_step_hafnia_less_silica_eV": -1.234, "slab_gap_eV": 1.458, "highest_filled_state_shares": {"O": 0.94, "Si": 0.0, "Hf": 0.06, "U": 0.0, "Mg": 0.0}, "lowest_empty_state_shares": {"O": 0.08, "Si": 0.0, "Hf": 0.0, "U": 0.91, "Mg": 0.0}, "threshold_shift_V": 0.143, "largest_force_left_eV_per_angstrom": 0.098, "dopants": {"Mg": {"effective_coordination_number": 4.07, "oxygen_bond_angstrom": 1.986, "share_of_its_oxygens_on_Si": 0.53, "share_of_its_oxygens_on_Hf": 0.53}, "U": {"effective_coordination_number": 4.79, "oxygen_bond_angstrom": 2.009, "share_of_its_oxygens_on_Si": 0.15, "share_of_its_oxygens_on_Hf": 0.65}}, "Si_O_Si_bridges": 41, "oxygens_on_one_Si": 14, "O_O_bonds": 0}, "structure_from_the_learned_potentials": {"cell_angstrom": [10.5, 10.5, 30.0], "elements": "O O O Si O O Si Si O O O O O O Si O O Si Si O O O Si O O Si Si Si Si O O O Si Si O O O O O O O O O Si O Si O O O O O O Si Si Si O Si O Si O Si O O Si O Si Si O O O O O O O Hf Hf O O O Hf O O O Hf O Hf Hf O O O O Hf O Hf O O Hf O Hf O Hf O O Hf O Hf O O O O O O Hf O O O O Hf Hf Hf O O O O O Hf O Hf O O O Hf Hf Hf O O Hf O Hf O O O O O U O O O Mg O Mg O O O U O O O O O Mg Mg O O U U O O", "tags": "010101000100110001111001111100000010100001110011001100111000000011110011212111122111122221111111211112222122122221112211222111121211211221221121111111111111111111111111", "positions_angstrom": [[1.491, 1.993, 9.09], [2.04, 4.463, 10.26], [9.067, 2.102, 5.584], [1.452, 10.469, 12.688], [9.126, 8.83, 7.742], [9.606, 7.35, 12.774], [10.117, 4.784, 8.466], [3.852, 3.66, 6.753], [1.049, 8.034, 7.808], [0.93, 0.983, 11.519], [8.272, 7.332, 5.741], [5.706, 0.946, 8.311], [7.274, 2.392, 9.703], [0.409, 10.111, 9.246], [5.2, 6.271, 7.368], [8.322, 10.027, 5.546], [3.523, 3.583, 8.313], [0.521, 1.032, 9.975], [5.759, 3.298, 17.681], [4.687, 2.309, 18.396], [6.832, 9.052, 12.358], [2.605, 4.09, 5.841], [10.39, 8.672, 8.744], [3.064, 0.22, 12.533], [8.376, 3.235, 11.866], [8.889, 9.802, 16.515], [6.095, 9.61, 11.104], [8.672, 2.973, 10.316], [1.323, 4.971, 6.215], [8.034, 4.657, 5.938], [4.728, 7.453, 6.362], [4.507, 6.543, 8.815], [7.152, 0.854, 9.062], [3.943, 8.838, 6.658], [1.087, 8.977, 12.087], [4.949, 4.838, 6.663], [9.525, 4.416, 9.965], [9.481, 3.463, 7.762], [6.614, 1.457, 5.865], [8.233, 0.871, 7.843], [0.058, 4.29, 5.476], [7.235, 10.055, 9.977], [4.586, 2.33, 13.098], [3.922, 7.884, 9.491], [1.112, 4.947, 7.843], [1.286, 8.006, 6.196], [6.644, 5.334, 11.256], [3.57, 2.383, 10.75], [4.82, 10.1, 6.231], [6.773, 6.34, 7.629], [9.59, 1.714, 10.015], [10.191, 7.774, 10.117], [9.26, 3.594, 6.145], [5.319, 1.043, 6.721], [2.644, 3.091, 9.59], [0.852, 0.214, 14.117], [4.077, 1.325, 11.937], [9.29, 6.03, 7.826], [9.034, 8.709, 6.117], [0.013, 8.662, 5.468], [8.076, 6.075, 6.745], [2.578, 8.879, 5.807], [1.52, 6.485, 5.718], [8.101, 0.973, 6.22], [3.257, 1.982, 15.843], [0.26, 7.683, 11.654], [2.489, 5.793, 11.14], [2.674, 7.223, 10.31], [3.565, 8.89, 8.237], [4.25, 2.17, 6.325], [4.029, 10.186, 19.065], [7.989, 9.319, 15.222], [6.923, 5.428, 23.826], [0.256, 5.567, 19.054], [4.211, 5.665, 23.926], [6.226, 6.607, 18.53], [2.685, 4.349, 17.682], [10.209, 3.425, 16.783], [1.099, 6.267, 11.963], [4.328, 1.762, 23.965], [8.235, 0.313, 23.968], [5.384, 0.433, 16.265], [7.216, 2.565, 17.86], [4.67, 8.729, 20.271], [7.292, 3.905, 20.608], [6.993, 7.355, 23.14], [1.429, 3.621, 22.357], [5.29, 7.378, 24.359], [0.009, 3.545, 23.945], [2.591, 9.781, 16.382], [9.807, 8.188, 19.375], [6.209, 5.514, 15.302], [1.521, 1.296, 17.831], [0.413, 6.019, 14.293], [8.262, 1.517, 21.722], [2.062, 6.691, 20.847], [9.586, 9.135, 23.761], [1.836, 3.652, 20.312], [3.095, 4.031, 15.878], [9.429, 0.816, 16.3], [0.665, 1.834, 19.585], [8.052, 8.113, 24.532], [8.338, 6.238, 21.995], [9.201, 5.164, 23.52], [5.718, 2.011, 22.532], [7.86, 1.994, 19.783], [2.742, 2.171, 22.884], [4.922, 5.452, 22.111], [9.54, 3.207, 19.708], [2.357, 5.077, 23.363], [3.006, 0.054, 24.125], [8.51, 9.068, 22.051], [6.413, 3.933, 22.378], [6.26, 4.35, 13.662], [3.428, 9.395, 21.77], [4.349, 6.911, 19.547], [10.284, 6.824, 24.006], [4.201, 8.991, 23.595], [9.091, 5.131, 20.218], [6.145, 9.081, 16.158], [4.658, 3.712, 24.44], [5.519, 0.072, 24.086], [8.046, 3.352, 23.424], [9.34, 4.676, 13.834], [1.679, 0.417, 20.422], [8.353, 9.346, 19.825], [5.299, 3.522, 16.1], [9.413, 1.856, 23.302], [9.364, 0.656, 19.402], [0.234, 0.407, 23.913], [10.014, 6.414, 15.937], [10.367, 7.132, 17.762], [6.855, 0.172, 22.46], [2.261, 5.507, 19.297], [4.155, 5.808, 15.627], [2.904, 7.405, 23.821], [1.715, 0.275, 22.392], [5.638, 4.747, 18.335], [1.321, 6.882, 22.614], [5.826, 8.826, 22.192], [0.341, 1.924, 21.823], [10.498, 5.125, 21.881], [0.863, 8.851, 22.728], [1.901, 7.065, 17.708], [3.566, 0.804, 17.484], [1.869, 7.44, 14.69], [1.612, 4.549, 14.714], [7.739, 4.608, 16.142], [0.849, 0.152, 16.025], [7.276, 6.625, 13.982], [5.403, 1.922, 14.843], [10.275, 9.012, 16.742], [4.995, 8.595, 10.443], [7.782, 9.559, 17.699], [3.226, 7.782, 16.056], [6.626, 8.193, 19.766], [3.664, 5.407, 12.097], [6.733, 0.268, 20.315], [4.637, 8.339, 17.407], [8.161, 6.106, 18.801], [8.07, 8.357, 13.525], [4.98, 4.092, 12.207], [6.628, 7.075, 16.635], [4.774, 8.456, 14.87], [7.942, 5.169, 12.554], [8.77, 2.881, 15.871], [7.433, 2.087, 14.868], [5.329, 0.53, 11.33]]}, "structure_after_r2SCAN": {"cell_angstrom": [10.5, 10.5, 30.0], "elements": "O O O Si O O Si Si O O O O O O Si O O Si Si O O O Si O O Si Si Si Si O O O Si Si O O O O O O O O O Si O Si O O O O O O Si Si Si O Si O Si O Si O O Si O Si Si O O O O O O O Hf Hf O O O Hf O O O Hf O Hf Hf O O O O Hf O Hf O O Hf O Hf O Hf O O Hf O Hf O O O O O O Hf O O O O Hf Hf Hf O O O O O Hf O Hf O O O Hf Hf Hf O O Hf O Hf O O O O O U O O O Mg O Mg O O O U O O O O O Mg Mg O O U U O O", "tags": "010101000100110001111001111100000010100001110011001100111000000011110011212111122111122221111111211112222122122221112211222111121211211221221121111111111111111111111111", "positions_angstrom": [[1.491, 1.993, 9.09], [2.015, 4.472, 10.259], [9.067, 2.102, 5.584], [1.552, 10.503, 12.647], [9.126, 8.83, 7.742], [9.729, 7.553, 12.792], [10.117, 4.784, 8.466], [3.852, 3.66, 6.753], [1.049, 8.034, 7.808], [0.999, 0.998, 11.491], [8.272, 7.332, 5.741], [5.706, 0.946, 8.311], [7.28, 2.383, 9.729], [0.39, 10.124, 9.239], [5.2, 6.271, 7.368], [8.322, 10.027, 5.546], [3.523, 3.583, 8.313], [0.524, 1.039, 9.97], [5.801, 3.669, 17.608], [4.709, 2.706, 18.345], [6.813, 9.146, 12.358], [2.605, 4.09, 5.841], [10.39, 8.672, 8.744], [3.147, 0.341, 12.594], [8.361, 3.308, 11.889], [8.919, 10.144, 16.389], [6.079, 9.64, 11.073], [8.67, 2.982, 10.34], [1.323, 4.971, 6.215], [8.034, 4.657, 5.938], [4.728, 7.453, 6.362], [4.507, 6.543, 8.815], [7.152, 0.854, 9.062], [3.943, 8.838, 6.658], [1.288, 9.012, 11.995], [4.949, 4.838, 6.663], [9.513, 4.425, 9.968], [9.481, 3.463, 7.762], [6.614, 1.457, 5.865], [8.233, 0.871, 7.843], [0.058, 4.29, 5.476], [7.236, 10.03, 9.947], [4.729, 2.437, 13.006], [3.921, 7.885, 9.485], [1.112, 4.947, 7.843], [1.286, 8.006, 6.196], [6.67, 5.332, 11.152], [3.572, 2.42, 10.731], [4.82, 10.1, 6.231], [6.773, 6.34, 7.629], [9.597, 1.723, 10.086], [10.216, 7.797, 10.13], [9.26, 3.594, 6.145], [5.319, 1.043, 6.721], [2.631, 3.103, 9.58], [0.901, 0.21, 14.057], [4.142, 1.408, 11.909], [9.29, 6.03, 7.826], [9.034, 8.709, 6.117], [0.013, 8.662, 5.468], [8.076, 6.075, 6.745], [2.578, 8.879, 5.807], [1.52, 6.485, 5.718], [8.101, 0.973, 6.22], [3.303, 2.318, 15.826], [0.372, 7.756, 11.631], [2.487, 5.799, 11.126], [2.661, 7.218, 10.278], [3.565, 8.89, 8.237], [4.25, 2.17, 6.325], [4.135, 10.402, 18.977], [8.01, 9.659, 15.097], [6.989, 5.989, 23.752], [0.348, 6.086, 19.069], [4.277, 6.226, 23.851], [6.283, 7.038, 18.385], [2.726, 4.822, 17.654], [10.163, 3.711, 16.849], [1.12, 6.304, 11.962], [4.394, 2.324, 23.891], [8.301, 0.875, 23.893], [5.373, 0.742, 16.258], [7.253, 2.934, 17.791], [4.602, 8.984, 20.272], [7.349, 4.464, 20.523], [7.059, 7.917, 23.065], [1.495, 4.182, 22.282], [5.356, 7.939, 24.284], [0.075, 4.107, 23.871], [2.644, 10.114, 16.423], [9.83, 8.707, 19.304], [6.252, 5.818, 15.211], [1.586, 1.712, 17.749], [0.387, 6.265, 14.323], [8.314, 2.097, 21.668], [2.164, 7.361, 20.751], [9.652, 9.697, 23.686], [1.951, 4.23, 20.272], [3.128, 4.384, 15.885], [9.514, 1.139, 16.179], [0.742, 2.378, 19.505], [8.118, 8.675, 24.458], [8.404, 6.8, 21.92], [9.267, 5.726, 23.445], [5.784, 2.573, 22.458], [7.97, 2.521, 19.735], [2.808, 2.733, 22.809], [4.988, 6.014, 22.036], [9.633, 3.753, 19.695], [2.423, 5.639, 23.288], [3.072, 0.616, 24.05], [8.576, 9.63, 21.976], [6.479, 4.495, 22.303], [6.332, 4.556, 13.605], [3.458, 9.887, 21.712], [4.369, 7.171, 19.417], [10.35, 7.386, 23.931], [4.267, 9.553, 23.521], [9.155, 5.667, 20.175], [6.17, 9.415, 16.028], [4.724, 4.274, 24.366], [5.585, 0.634, 24.011], [8.112, 3.914, 23.35], [9.374, 4.86, 13.795], [1.916, 1.102, 20.342], [8.342, 9.842, 19.732], [5.327, 3.86, 16.031], [9.479, 2.418, 23.228], [9.461, 1.163, 19.349], [0.3, 0.969, 23.838], [9.992, 6.682, 15.942], [10.298, 7.514, 17.746], [6.921, 0.734, 22.385], [2.391, 6.034, 19.274], [4.193, 6.131, 15.504], [2.97, 7.967, 23.747], [1.781, 0.837, 22.318], [5.767, 5.159, 18.177], [1.387, 7.444, 22.539], [5.892, 9.388, 22.118], [0.403, 2.468, 21.733], [10.574, 5.695, 21.807], [0.929, 9.413, 22.654], [1.92, 7.493, 17.592], [3.593, 1.144, 17.491], [1.864, 7.713, 14.668], [1.604, 4.816, 14.759], [7.755, 4.922, 16.085], [0.909, 0.451, 15.946], [7.356, 6.806, 13.818], [5.411, 2.23, 14.822], [10.281, 9.324, 16.622], [4.984, 8.594, 10.455], [7.805, 9.951, 17.578], [3.235, 8.074, 16.0], [6.585, 8.625, 19.683], [3.684, 5.429, 12.061], [6.869, 0.809, 20.224], [4.74, 8.528, 17.299], [8.284, 6.629, 18.661], [8.173, 8.576, 13.462], [5.073, 4.191, 12.114], [6.73, 7.424, 16.456], [4.726, 8.809, 14.798], [7.98, 5.286, 12.463], [8.777, 3.193, 15.836], [7.432, 2.367, 14.873], [5.325, 0.568, 11.238]]}, "run_times": ["melt and quench of 2 cells with the learned potential PET-MAD, 64 runs (168 atoms): 2,465 to 4,937 s each on 4 vCPUs (AMD EPYC, Intel Xeon).", "r²SCAN relaxation, 128 runs (168 atoms): 427 to 2,432 s each on 16 vCPUs (AMD EPYC, Intel Xeon).", "HSE06 single point, 4 runs (168 atoms): 837 to 1,033 s each on 16 vCPUs (AMD EPYC)."]}